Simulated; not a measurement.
{"formula": "CsTmZnTe3", "space_group": "Cmcm", "property": "point defect", "of": {"defect": "Cs on Tm's site"}, "method": {"name": "HSE06 supercell at one k-point, with the atoms held where r²SCAN+rVV10 left them after a search in PBEsol, and corrected for its size", "program": "VASP 6.6.1, with our DFT code for the band gap and the permittivities, and pydefect 0.10.1 for the correction", "known_error": "This sort of defect wasn't checked systematically, but donors' levels deeper than 0.1 eV were 0.3 eV from measured ones on average, and anion vacancies' 0.5 eV; it binds localised holes less deeply than our study in r²SCAN, by up to 2 eV in the widest gaps."}, "notes": ["Charges from 0 to −2 were calculated, in a supercell of 48 atoms whose images lie 10.6 Å apart. There, at one mean-value k-point, away from Γ, VASP relaxed eight defect structures with PBEsol, and then, with r²SCAN+rVV10, the best at each charge that the defect held. A relaxation stops, often at its first step in the second functional, once it is predicted to gain under 4 meV more in the first or 8 meV in the second, and that gain is counted. One that runs out of steps may have up to 50 meV left. The size correction (after Kumagai and Oba) uses a static permittivity of 7.1 to 13.5 by axis.", "Only the nearest neighbours are listed, so longer bonds may be left out.", "The remaining notes are on the crystal's structure and ground state.", "Tm is calculated as trivalent, with its 4f electrons held in the core, so their moment and levels are left out. Its PAW file is pslibrary's, regenerated with an added f projector that was set by agreement with VASP.", "Tm's empty 4f level may really lie below the conduction band, and narrow the gap.", "The gap in r²SCAN+rVV10 is typically 20 to 30% too narrow, by our tests.", "With spin–orbit coupling a gap in r²SCAN+rVV10 is usually too narrow, so it needn't be nearer the real one than the gap without.", "The ground state's values with spin–orbit coupling are our DFT code's without it, plus the changes that VASP finds in r²SCAN, since our DFT code can't add it with our PAW files that hold 4f electrons in the core."], "caution": "Some of these results are doubtful; see the notes after them.", "values": {"host_band_gap_eV": 2.09, "stable_charges": [0, -1, -2], "further_charges_may_be_stable": true, "transition_levels": [{"charges": "0/-1", "above_valence_band_eV": null, "below_conduction_band_eV": null}, {"charges": "-1/-2", "above_valence_band_eV": 0.55, "below_conduction_band_eV": 1.54}]}, "structure": {"cell": {"a": 4.346, "b": 16.742, "c": 11.509}, "sites": [["Cs", "4c", 0, 0.2549, 0.25], ["Tm", "4a", 0, 0, 0], ["Zn", "4c", 0, 0.5401, 0.25], ["Te", "4c", 0, 0.9419, 0.25], ["Te", "8f", 0, 0.3784, 0.5547]], "relaxed_in": "r²SCAN+rVV10", "starting_structure": "a measured one from the Crystallography Open Database"}, "ground_state": {"method": "r²SCAN+rVV10", "program": "our DFT code", "energy_above_hull_meV_per_atom": 0, "magnetic_order_without_4f_moments": "none"}, "notes_on_the_results": {"notes": ["VASP then ran HSE06 on two of the defect's structures and on the perfect cell, with the atoms held. Those are the states that were stable in r²SCAN or might become so, and the hybrid hasn't tested any other charge. The valence-band top is the perfect cell's highest level, moved by r²SCAN's step from its k-point to the true top, and the gap of 2.1 eV is HSE06's by our DFT code. These values leave out spin–orbit coupling, which narrows the ground state's gap by 0.24 eV. The 4f electrons of Tm are held in the core, so any band edge, level or trapping that they would bring is left out.", "As the Fermi level rises through the gap, the defect's charge goes from 0 to −1, then −2. (0/−1) isn't settled: at a charge of 0, a further hole may well be held like the one before it, but this method can't show by how much. (−1/−2) lies 0.55 eV above the valence-band top and 1.54 eV below the conduction-band bottom. It isn't known whether the defect can turn positive.", "Counting from the valence-band top, the study from r²SCAN+rVV10's energies, in the same gap, has (0/−1) not settled; (−1/−2) at 0.77 eV. That study's energy at a charge of −1 isn't plain r²SCAN's, whose self-interaction tends to spread a carrier. The trapped hole's energy is taken from its orbital, as calculated in the same structure without that carrier.", "At a charge of −2, it has 6 Te at 3.28 to 3.48 Å and 4 Zn at 3.66 to 3.70 Å, where Tm had 6 Te at 3.04 Å and 4 Zn at 3.67 Å. At a charge of −1, with one unpaired electron and 61% of the atoms' spin on two Te, it has 6 Te at 3.29 to 3.55 Å and 4 Zn at 3.67 to 3.75 Å, where Tm had 6 Te at 3.04 Å and 4 Zn at 3.67 Å, and one Te atom has moved 0.7 Å away from the defect's site.", "At a charge of −1 a carrier has a wide orbital, which in so small a cell gains up to 0.08 eV too much by exchange with itself, so it may be bound that much less. With self-interaction taken out, the study in r²SCAN traps a hole 0.77 eV from the valence-band top, at a charge of −1. Methods can differ by half an eV or more on such a carrier, even on one structure.", "The remaining notes are on the crystal's structure and ground state.", "The ground state's band edges weren't searched for again with spin–orbit coupling, so its gap with that may be too wide."]}, "run_times": {"this_property": ["Our DFT code, r²SCAN single point, 2 runs (12 atoms): 7 s (24 k-points) and 13 s (120 k-points) on 4 vCPUs (AMD EPYC).", "Our DFT code, r²SCAN single point with band energies (12 atoms, 24 k-points, bands at 49 k-points): 9 s on 16 vCPUs (Intel Xeon).", "Our DFT code, r²SCAN single point with band energies, 2 runs (12 atoms): 7 s (24 k-points, bands at 8 k-points) and 18 s (81 k-points, bands at 4 k-points) on 4 vCPUs.", "Our DFT code, HSE06 single point with band energies (12 atoms, 24 k-points, bands at 1 k-point): 2.1 min on 16 vCPUs (Intel Xeon).", "Our DFT code, r²SCAN DFPT Γ-point phonons, permittivity and Born charges with their ground state (12 atoms, 48 k-points, 768-point k-mesh for the field's response in a reduced basis): 4.2 min on one H100 GPU.", "pydefect, finite-size charge corrections, 12 runs: 2 to 4 s each on 4 vCPUs, summing to 30 s.", "Its runs, timed or not, include those on the perfect crystal, and the semilocal search for the defect's structures."]}}